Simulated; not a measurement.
{"property": "core-level binding energies and their shifts (XPS)", "surface": "amorphous SiO₂ with 4.1 F per nm²", "species": "HfCl4 (hafnium tetrachloride), adsorbed whole. Its Hf is bonded to 1 F of the surface.", "structure_from": "r²SCAN+rVV10 in our DFT code relaxed it, after a search with a learned potential. It's the lowest structure found in which the adsorbate stays whole, and its reactions, which may lead lower, weren't searched for. In that functional it lies at -0.62 eV from the clean slab and the free adsorbate.", "series": ["Core levels after adsorption of compounds of Hf on amorphous SiO₂ with 4.1 F per nm², changing the ligands", "Core levels after adsorption of the compounds MCl4 on amorphous SiO₂ with 4.1 F per nm², changing the central atom M", "Core levels after adsorption of HfCl4 on fluorinated SiO₂, changing its form and face", "Core levels after adsorption of HfCl4 on amorphous SiO₂, changing how the surface is ended"], "slab": "The slab was cut from a glass that the learned potential PET-MAD-S 1.6 quenched from the melt, and that r²SCAN+rVV10 relaxed to zero stress. Its lower part is held, and the cut bonds there are capped with H or OH. That potential chose which silanols to condense, and annealed the top, and r²SCAN+rVV10 then chose among several forms. F took the place of every silanol's OH, and one Si bears two. Here its cell has 54 O, 29 Si, 6 H, 6 F, Hf and 4 Cl in all, on 1.45 nm², which makes 0.69 of the added species per nm². This is one patch of 1.5 nm² of one glass, whose sites differ from each other and from other patches'. It has strained small rings, and hollows about 5 Å deep. Its highest filled level lies at its back. The clean face is metastable, as a rearranged form of a slab of 95 atoms lies about 1.6 eV lower in r²SCAN+rVV10.", "definition": "A binding energy is the energy that takes one electron out of that atom's core shell, with the other electrons relaxed and the nuclei held, as in the main line of an X-ray photoelectron spectrum (XPS). It counts from the clean face's vacuum level, with the substrate's own lines held where they are on the clean face, as spectra are aligned in practice. A measured spectrum counts from the sample's Fermi level, and so lies several eV lower, so it's the distances between the lines here, the substrate's included, that compare with one. A shift is this line less the other, so that a positive one is a higher binding energy. Its initial-state part is the change in the depth of the shell's Kohn–Sham level without a hole, and its final-state part is the rest, which is negative where the hole is better screened. Satellites, multiplets and vibrations are left out.", "method": "Plane-wave PAW DFT in VASP 6.6.1, in r²SCAN, HSE06 and PBEsol, all on that one structure, with a cutoff of 450 eV, real-space projectors, Gaussian smearing of 0.05 eV, the Γ point, and the Coulomb kernel cut off across the vacuum. The PAW files are O, Si_GW, H, F, Hf_sv_GW and Cl_GW. Each energy is the difference of two self-consistent total energies, with and without the hole (ΔSCF). The hole is spherical and has no spin, and the rest of the core is frozen. The runs have no spin. The electron leaves the slab. Our own classical correction turns the thin slab, with a hole in every cell, into a thick solid with one hole. It treats the hole as a charge in a layered dielectric (after Komsa and Pasquarello, Phys. Rev. Lett. 110, 095505, 2013), whose permittivity is the slab's own answer to a field in r²SCAN. With a hole the bands' fillings are held, with few or no empty bands, so VASP's warnings of too few bands and of their order are expected. The energy is minimised until a step gains under 3 meV, or for at most 16 steps (twice, if those still gain over 30), in PBEsol from the ground state's orbitals, and then in each other functional from the last one's. That aims at the state which grows out of the ground state, though where the hole pulls an empty level down, electrons can drift into it. Charges are Bader's, from critic2, and count the hole's own. They're only a rough guide to a shift, since a hole makes its atom's basin swell, and the border between two atoms of one element moves easily. So a species' gain of Bader electrons overstates what the hole draws from the slab, most of all where its atom is bonded to the surface. A bond here is a distance within about 0.4 Å of the sum of two covalent radii.", "scale": "The calculation gives only differences, so each functional is made to match one measured line of each element, which no shift depends on: Hf 4f7/2 at 14.2 eV from the Fermi level in hafnium (as given by the X-Ray Data Booklet), with HSE06 made to match r²SCAN on HfCl4 gas instead; Cl 2p3/2 at 207.39 eV in HCl gas (as given by Beach, 1985); F 1s at 694.31 eV in HF gas (as given by Beach, 1985); O 1s at 539.9 eV in H2O gas (as given by Ozaki et al., 2016); Si 2p3/2 at 107.1 eV in SiH4 gas (our estimate from the 107.3 eV that Ozaki et al., 2016 give for Si 2p, which we take for the doublet's centre). ", "known_errors": "Our lab check was on OH, water and small molecules on oxides, half of them on TiO₂. r²SCAN missed 14 measured shifts between two lines of one element in one sample by 0.30 eV on average, or 11% of their mean size (HSE06 by 0.31 eV and PBEsol by 0.29 eV), and by 1.1 at most, and had the right sign in 14 of the 14 of 0.2 eV or more. It missed 4 distances between lines of unlike elements by 0.34 eV on average, or 0.16% (HSE06 by 0.26 eV and PBEsol by 0.53 eV), and by 0.5 at most. That met our own marks. It had no case like this one, with such a species on this sort of substrate, so these values' errors may be larger. A transition metal's own line in a compound is less sure: r²SCAN missed 6 measured shifts of Ti, Cr, Fe and Co between gases by 0.45 eV on average, or 18% (HSE06 by 0.30 eV). The scale of Hf is set in a metallic crystal, and carries over to other materials less well. On such scales r²SCAN's binding energies of gases were off from measurements by -0.1 to +0.1 eV for Sn, -1.2 to -0.3 eV for Ti, -1.1 to -0.3 eV for Cr, +0.3 to +0.4 eV for Fe and +0.2 to +0.9 eV for Co (at most 0.3%), and no other element was tested. A distance between such a line and another element's has that error too, and shifts between like compounds should be surer. On the molecules by which we chose the PAW files, r²SCAN's shifts differed on average from those of all-electron PySCF, whose whole core relaxes, by 0.04 eV for Hf (2%; 3 molecules; 0.25 eV in the final-state part alone), 0.09 eV for Cl (3%; 7 molecules; 0.03 eV in the final-state part alone), 0.03 eV for F (3%; 8 molecules; 0.01 eV in the final-state part alone), 0.03 eV for O (2%; 8 molecules; 0.05 eV in the final-state part alone) and 0.18 eV for Si (7%; 6 molecules; 0.11 eV in the final-state part alone). In tests on a few insulators and semiconductors, a line moved by 0.03 eV on average and 0.16 at most with the holes twice as far apart, at the same coverage (21 holes, in PBEsol); by 0.03 eV on average and 0.10 at most with a thicker slab (9 holes, in PBEsol); by 0.01 eV on average and 0.08 at most with a finer k-mesh (15 holes, in PBEsol); by 0.03 eV on average and 0.13 at most with a cutoff of 600 eV and exact projectors (9 holes, in r²SCAN). Between our thin slabs of one compound, the distance of the substrate's own lines from each other varies by up to about 0.4 eV (0.7 in SrTiO₃). No shift of a surface species from a free molecule was checked against measurements, and such a one also has the error of the face's vacuum level. The lines are for this coverage, and include the field of the species in the other cells. In three PBEsol tests outside metals, a quarter of the coverage moved a line by 0.14 to 0.37 eV, or 14 to 27% of the species' change to the vacuum level. A line also depends on its structure: bonds 0.02 Å shorter moved one molecule's Hf 4f by 0.22 eV.", "substrate": {"about": "Its own lines are of a hole on one atom near the clean slab's middle, which is only 5 Å under its outermost atoms, moved by their initial-state shifts to the mean of that element's atoms there.", "binding_energy_eV": {"Si 2p3/2": {"r²SCAN": 109.51, "HSE06": 109.57, "PBEsol": 109.25}, "O 1s": {"r²SCAN": 538.8, "HSE06": 538.8, "PBEsol": 538.77}}, "standard_deviation_of_those_atoms'_levels_in_r²SCAN_eV": {"Si": 0.17, "O": 0.17}, "electronic_permittivity_in_the_slab's_middle_in_r²SCAN": 2.3, "change_of_the_vacuum_level_from_the_clean_face's_in_r²SCAN_eV": 0.07}, "lines": [{"line": "Hf 4f7/2", "atom": "Hf1", "which_is": "Hf in HfCl4, bonded to 4 Cl, and to F of the surface", "atoms_like_it_with_itself": 1, "bond_lengths_ang": {"Cl": [2.3, 2.3, 2.31, 2.32], "surface F": [2.71]}, "height_over_the_clean_face's_outermost_heavy_atom_ang": 0.3, "binding_energy_eV": {"r²SCAN": 23.64, "HSE06": 23.65, "PBEsol": 23.21}, "shifts": [{"from": "free HfCl4's Hf bonded to 4 Cl", "eV": {"r²SCAN": -0.63, "HSE06": -0.62, "PBEsol": -0.68}, "initial-state_part_in_r²SCAN_eV": 0.06, "final-state_part_in_r²SCAN_eV": -0.69}], "in_r²SCAN": {"bader_charge_without_and_with_the_hole_e": [2.34, 2.34], "species'_gain_of_bader_electrons_with_the_hole": 0.06, "correction_for_the_hole's_images_already_included_eV": 2.39}}, {"line": "Cl 2p3/2", "atom": "Cl2", "which_is": "Cl in HfCl4, bonded to Hf", "atoms_like_it_with_itself": 4, "bond_lengths_ang": {"Hf": [2.3]}, "height_over_the_clean_face's_outermost_heavy_atom_ang": 1.0, "binding_energy_eV": {"r²SCAN": 205.39, "HSE06": 205.4, "PBEsol": 205.36}, "shifts": [{"from": "free HfCl4's Cl bonded to Hf", "eV": {"r²SCAN": -0.74, "HSE06": -0.75, "PBEsol": -0.77}, "initial-state_part_in_r²SCAN_eV": -0.06, "final-state_part_in_r²SCAN_eV": -0.68}], "in_r²SCAN": {"bader_charge_without_and_with_the_hole_e": [-0.57, 0.12], "species'_gain_of_bader_electrons_with_the_hole": 0.05, "range_of_the_like_atoms'_initial-state_shifts_from_this_one_eV": [-0.12, 0.04], "correction_for_the_hole's_images_already_included_eV": 2.41}}, {"line": "F 1s", "atom": "F3", "which_is": "surface F bonded to Si, and to Hf of the species", "atoms_like_it_with_itself": 1, "bond_lengths_ang": {"Si": [1.58], "species Hf": [2.71]}, "height_over_the_clean_face's_outermost_heavy_atom_ang": -0.5, "binding_energy_eV": {"r²SCAN": 693.78, "HSE06": 693.74, "PBEsol": 693.62}, "in_r²SCAN": {"bader_charge_without_and_with_the_hole_e": [-0.85, -0.03], "correction_for_the_hole's_images_already_included_eV": 2.27}}], "agreement_of_the_functionals": {"shifts_whose_sign_they_agree_on": 2, "shifts_whose_sign_they_disagree_on": 0, "their_mean_span": "0.05 eV, or 7% of the shifts' mean size"}, "clean_face's_top_atoms'_binding_energies_in_r²SCAN_eV": ["F bonded to Si, 0.2 Å deep: 693.22"], "structure": {"about": "In Å, with z along the outward normal. The atoms with lines are numbered, and the rest of the species and the slab's nearest atoms follow.", "cell_ang": [[12.048, 0.0, 0.0], [-0.184, 12.041, 0.0], [0.0, 0.0, 23.0]], "atoms": ["Hf1 0.00 0.00 0.00", "Cl2 -2.19 0.26 0.66", "F3 2.58 -0.20 -0.80", "Cl -0.18 -1.20 -1.98", "Cl 0.98 -1.07 1.79", "Cl 0.72 2.17 -0.31", "Si 3.75 -0.21 -1.86", "F 4.42 -1.64 -1.82", "O 3.15 0.06 -3.31", "O 4.87 0.85 -1.41", "F 2.53 -2.96 -0.31", "O -0.30 4.96 -1.41", "F 2.28 4.70 -1.50", "O 2.32 -3.04 -2.88", "F 6.85 -0.55 -0.49", "O 8.93 -1.28 -3.71", "O 7.27 1.97 -0.96", "O 9.15 1.33 -2.61"]}, "run_times": ["the ground state of a slab in VASP, in PBEsol and then r²SCAN and then HSE06, with its answer to a field (100 atoms): 1,150 s on 16 vCPUs (AMD EPYC).", "a core hole of a slab in VASP, in PBEsol and then r²SCAN and then HSE06, 3 runs (100 atoms): 431 to 844 s each on 16 vCPUs (AMD EPYC)."]}